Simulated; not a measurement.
{"formula": "CrSeCl", "space_group": "P3m1", "property": "Bader charges", "method": {"name": "r²SCAN+rVV10, with Bader's analysis of the density", "program": "our DFT code", "known_error": "In our tests on over 100 crystals, our DFT code's and VASP's mean charges of an element differed by 0.01 e in the median, and by about 0.3 e at most, in perchlorates, where our DFT code's match a calculation with all the electrons."}, "notes": ["A Bader charge is not an oxidation state: in a salt it's usually smaller, and in an alloy it also counts how the atoms share the space.", "Our own script averages the atoms' charges, and gives any maximum of the density on a bond between two like atoms of a non-metal or metalloid to those atoms.", "The remaining notes are on the crystal's structure and ground state.", "Without a U, the gap in r²SCAN+rVV10 of a compound with moments on an open d shell can be several times too narrow.", "r²SCAN+rVV10 can choose the wrong magnetic order, or give one to a crystal that really has none."], "values": {"mean_charges_e": {"Cr": 1.34, "Se": -0.68, "Cl": -0.66}, "mean_basin_volumes_Å3": {"Cr": 10.2, "Se": 28.5, "Cl": 25.6}}, "structure": {"cell": {"a": 3.522, "c": 5.989}, "sites": [["Cr", "1a", 0, 0, 0], ["Se", "1b", "1/3", "2/3", 0.2305], ["Cl", "1c", "2/3", "1/3", 0.7604]], "relaxed_in": "r²SCAN+rVV10", "starting_structure": "a calculated one from the Alexandria database"}, "ground_state": {"method": "r²SCAN+rVV10", "program": "our DFT code", "energy_above_hull_meV_per_atom": 0, "magnetic_order": "ferromagnetic"}, "notes_on_the_results": {"notes": ["The remaining notes are on the crystal's structure and ground state.", "The crystal's relaxation began in space group Cm with 3 atoms in the primitive cell, and ended within 0.03 Å of the higher symmetry of space group P3m1."]}, "run_times": {"this_property": ["Our DFT code, r²SCAN+rVV10 single point with Bader charges (3 atoms, 576 k-points, spin-polarised): 78 s on 4 vCPUs (Intel Xeon)."]}}